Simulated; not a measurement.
{"formula": "CsRb2LiO2", "space_group": "Pnnm", "property": "spin–orbit splittings at the band edges", "method": {"name": "r²SCAN with spin–orbit coupling", "program": "dft", "known_error": "In our tests on 11 semiconductors with no atom heavier than tellurium, r²SCAN's split-off energies were typically 5% under the measured ones (in Carrier and Wei, arXiv:cond-mat/0403409), while its gaps are usually too narrow, and its spin splittings have had only one test against measurement (Sakano et al., arXiv:1205.3005)."}, "notes": ["The bands, and so the gap, were made self-consistent with spin–orbit coupling, with no atom moved.", "The crystal has an inversion, which with time reversal keeps every level twofold, so no band's spins are split.", "Coordinates of k are in the reciprocal axes of the conventional cell.", "The remaining notes are on the crystal's structure and ground state.", "The gap in r²SCAN+rVV10 is typically 20 to 30% too narrow, by our tests."], "structure": {"cell": {"a": 4.971, "b": 12.259, "c": 4.587}, "sites": [["Cs", "2a", 0, 0, 0], ["Rb", "4g", 0.3559, 0.257, 0], ["Li", "2c", 0, 0.5, 0], ["O", "4g", 0.1606, 0.6277, 0]], "relaxed_in": "r²SCAN+rVV10", "starting_structure": "a calculated one from the Alexandria database"}, "values": {"r²SCAN_gap_without_the_coupling_eV": 2.29, "r²SCAN_gap_with_the_coupling_eV": 2.3, "valence_top_at": "near k = (0.19, 0, 0.27)", "conduction_bottom_at": "Γ", "valence_spin_splitting_meV": 0, "valence_spin_splitting_coefficient_α_eV_Å": 0, "conduction_spin_splitting_meV": 0, "conduction_spin_splitting_coefficient_α_eV_Å": 0}, "ground_state": {"method": "r²SCAN+rVV10", "program": "dft", "energy_above_hull_meV_per_atom": 52, "magnetic_order": "none"}, "notes_on_the_results": {"notes": ["Without the coupling, neither edge is a threefold level that lies clear of the other bands, so no split-off energy is given."]}, "run_times": {"this_property": ["r²SCAN single point, 2 runs (12 atoms): 10 s (32 k-points) and 28 s (128 k-points) on 4 vCPUs (Intel Xeon).", "r²SCAN single point with band energies (12 atoms, 32 k-points, bands at 70 k-points): 11 s on 16 vCPUs (Intel Xeon).", "r²SCAN single point with band energies (12 atoms, 32 k-points, bands at 14 k-points): 9 s on 4 vCPUs (Intel Xeon).", "r²SCAN+SOC single point with band energies (12 atoms, 32 k-points, with a search for the band edges over many further k-points): 23 s on 16 vCPUs (Intel Xeon).", "Together these used 12 vCPU-minutes."]}}